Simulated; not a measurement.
{"formula": "Ba4Si3Br2", "space_group": "P2_1/c", "property": "surface energy and band edges", "of": {"face": "(1 0 0)", "termination": "Br, with Br at 2.06 Å beneath it as cut"}, "method": {"name": "r²SCAN+rVV10 on a slab, with HSE06 for the band edges that are marked so", "program": "dft", "known_error": "In our tests on ten faces, ionisation energies were on average 0.4 eV off in HSE06 and 0.8 in r²SCAN, and up to 1.1 and 1.7 too low (MgO), and seven faces' affinities 0.3 and 0.4 eV off on average, and up to 0.9 and 1.2; the surface energy is untested."}, "notes": ["The cut isn't flat, but goes round some atoms.", "The cut breaks 15.4 Ba–Br (3.37 to 3.63 Å) bonds per nm², for the two new faces together.", "The slab is bare and stoichiometric. A learned potential (PET-OMat) chose its cut and starting positions, from which r²SCAN+rVV10 relaxed it, with its middle held. A reconstruction may have been missed."], "caution": "The crystal's structure or ground state is in some doubt; see the notes after the results.", "structure": {"cell": {"a": 15.03, "b": 8.83, "c": 8.817, "beta": 101.93}, "sites": [["Ba", "4e", 0.044, 0.2114, 0.0215], ["Ba", "4e", 0.1478, 0.558, 0.8734], ["Ba", "4e", 0.332, 0.6634, 0.2654], ["Ba", "4e", 0.3504, 0.1768, 0.1195], ["Si", "4e", 0.0884, 0.5631, 0.2409], ["Si", "4e", 0.1868, 0.5678, 0.4933], ["Si", "4e", 0.1999, 0.1321, 0.8042], ["Br", "4e", 0.3676, 0.9939, 0.4488], ["Br", "4e", 0.4925, 0.6394, 0.6335]], "relaxed_in": "r²SCAN+rVV10", "starting_structure": "a measured one from the Crystallography Open Database", "slab": {"atoms": 72, "thickness_A": 29.4, "surface_cell": {"a": 8.82, "b": 8.83, "gamma": 90.0}}}, "values": {"surface_energy_J_per_m2": 0.3, "ionisation_energy_eV": 3.88, "electron_affinity_eV": 3.44, "ionisation_energy_hse06_eV": 4.0, "electron_affinity_hse06_eV": 3.3, "gap_at_face_eV": 0.44, "tensile_surface_stress_averaged_over_directions_N_per_m": 0.1, "outer_atoms_move_out_from_slab_middle_A": {"Br": -0.43}}, "ground_state": {"method": "r²SCAN+rVV10", "program": "dft", "energy_above_hull_meV_per_atom": 0, "magnetic_order": "none"}, "notes_on_the_results": {"notes": ["Another cut of this face gives 0.34 J/m².", "The remaining notes are on the crystal's structure and ground state.", "In r²SCAN+rVV10, a gap as narrow as this crystal's is often half the real one, or less."]}, "run_times": {"this_property": ["The learned potential PET-OMat, first guess at the structure, which DFT may not use (36 atoms): 14 s on 4 vCPUs (AMD EPYC).", "The learned potential PET-OMat, screening and relaxations of candidate slabs, 4 runs: from 56 s (at most 128 atoms, 1 face) to 7.2 min (at most 128 atoms, 13 faces) on 16 vCPUs, summing to 14 min.", "r²SCAN+rVV10 relaxation in a fixed cell, 8 runs (cell with vacuum): from 40 s (36 atoms, 9 k-points, 6 steps) to 2.6 min (108 atoms, 6 k-points, 4 steps) on 16 vCPUs, summing to 11 min.", "r²SCAN+rVV10 single point, 15 runs: from 13 s (36 atoms, 4 k-points, cell with vacuum) to 2.9 min (108 atoms, 8 k-points, cell with vacuum) on 16 vCPUs, summing to 16 min.", "r²SCAN+rVV10 single point with band energies, 6 runs: from 10 s (36 atoms, 24 k-points, bands at 1 k-point) to 8.8 min (108 atoms, 8 k-points, bands at 17 k-points, cell with vacuum) on 16 vCPUs, summing to 18 min.", "HSE06 single point with band energies (36 atoms, 4 k-points, bands at 5 k-points): 53 s on 32 vCPUs (Intel Xeon).", "HSE06 single point, 4 runs (4 k-points, cell with vacuum): from 61 s (36 atoms) to 8.3 min (72 atoms) on 16 vCPUs (Intel Xeon), summing to 19 min.", "Together these used 21 vCPU-hours.", "These runs were for 4 cuts of its faces together."]}}